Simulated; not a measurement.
{"formula": "Ta2WMn", "space_group": "Pmma", "property": "plasma frequency and Fermi velocity", "method": {"name": "r²SCAN", "program": "The DFT code and BoltzTraP2 26.3.1", "known_error": "In our tests on 28 metals, its plasma frequencies missed the measured ones by 13% in the median and were mostly too high, most of all in the magnets Fe and FeSn, at 1.7 and 2.6 times the measured."}, "notes": ["BoltzTraP2 interpolated the bands from 704 irreducible k-points. The sums over the Fermi surface are at 300 K, without spin–orbit coupling. The plasma frequency is Drude's, unscreened. All electrons are taken to have one mean free path λ, which isn't calculated. Correlations that make electrons heavier are left out."], "structure": {"cell": {"a": 4.465, "b": 3.14, "c": 8.876}, "sites": [["Ta", "2e", 0.25, 0, 0.1148], ["Ta", "2e", 0.25, 0, 0.634], ["W", "2f", 0.25, 0.5, 0.3708], ["Mn", "2f", 0.25, 0.5, 0.8801]], "relaxed_in": "r²SCAN", "starting_structure": "a calculated one from the Alexandria database"}, "values": {"plasma_frequency_eV": 5.54, "rms_fermi_velocity_1e5_m_per_s": 5.92, "resistivity_times_mean_free_path_1e-16_ohm_m2": 10.2, "lowest_plasma_frequency_eV": 4.88, "highest_plasma_frequency_eV": 6.16, "resistivity_times_mean_free_path_along_best_axis_1e-16_ohm_m2": 8.48, "resistivity_times_mean_free_path_along_worst_axis_1e-16_ohm_m2": 13.3}, "ground_state": {"method": "r²SCAN", "program": "dft", "energy_above_hull_meV_per_atom": 60, "magnetic_order": "none"}, "notes_on_the_results": {"notes": ["The plasma frequency is 6.16 eV along b, 5.51 along a and 4.88 along c, with a root mean square of 5.54. On their own k-mesh, these sums have 0.52 states per eV and atom at the Fermi level.", "The resistivity times λ is 8.48 × 10⁻¹⁶ Ω m² along b, 10.0 along a and 13.3 along c, with a harmonic mean of 10.2."]}, "run_times": {"this_property": ["r²SCAN single point with band energies (8 atoms, 378 k-points, bands at 115 k-points): 22 s on 4 vCPUs (Intel Xeon).", "r²SCAN single point with band energies, 4 runs (8 atoms, 378 k-points): from 8 s (bands at 320 k-points) to 15 s (bands at 704 k-points) on 16 vCPUs (Intel Xeon), summing to 45 s.", "BoltzTraP2, band interpolation and Boltzmann transport, 3 runs (8 atoms): from 11 s (8 bands, 115 irreducible k-points) to 13 s (10 bands, 288 irreducible k-points) on 4 vCPUs (AMD EPYC), summing to 36 s.", "Together these used 16 vCPU-minutes."]}}